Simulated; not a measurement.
{"formula": "Hf2N2Se", "space_group": "Immm", "property": "relaxed structure and formation energy", "method": {"name": "r²SCAN", "program": "dft", "known_error": "On compounds other than oxides and halides in our tests, it missed measured formation enthalpies by 0.06 eV per atom and volumes by 1.6% on average. Its competing phases and elements may have used any of our builds. Put on one zero, their energies agreed within 0.13 meV per atom in nine of ten, but about one magnetic run in fifty ended in another state."}, "notes": ["A learned potential took the relaxation's first steps, and DFT finished it. No distortion of lower symmetry was looked for, except any that an order of spins or orbitals brings, so the crystal may be unstable against one.", "The values with spin–orbit coupling rest on a further run, with no atom moved. All the others leave it out.", "The hull is built from a list of measured and predicted phases of these elements, in the same method. Most of those were relaxed by a learned potential and then loosely by DFT, which in a few left the potential's cell as it was.", "In our tests the cohesive energies of 22 transition metals missed by 0.4 eV per atom on average, and a compound carries its elements' errors in proportion.", "The formation energy is relative to hcp Hf, N₂ molecules and trigonal Se.", "The gap in r²SCAN is typically 20 to 30% too narrow, by our tests."], "values": {"formation_energy_eV_per_atom": -1.861, "energy_above_hull_meV_per_atom": 34, "cohesive_energy_eV_per_atom": 6.83, "band_gap_eV": 2.38, "gap_is_direct": true, "least_direct_gap_eV": 2.38, "density_g_per_cm3": 8.82, "volume_Å3_per_atom": 17.48, "magnetic_order": "none", "formation_energy_with_spin_orbit_eV_per_atom": -1.857, "band_gap_with_spin_orbit_eV": 2.34, "least_direct_gap_with_spin_orbit_eV": 2.34, "dimensions_of_bonding": 3, "is_polar": false, "nearest_neighbours_Å": {"Hf–N": 2.13, "Hf–Se": 2.77}, "neighbours": {"Hf": "4 N at 2.13 Å and 2 Se at 2.77 Å", "N": "4 Hf at 2.13 Å", "Se": "4 Hf at 2.77 Å"}, "shortest_distances_of_other_pairs_Å": {"Hf–Hf": 3.22}, "lowest_mixture_of_other_formulas": [{"formula": "Hf3N4", "space_group": "Pnma", "share_of_atoms": 0.7, "formation_energy_eV_per_atom": -1.873, "structure_is_from": "the Materials Project"}, {"formula": "HfSe2", "space_group": "P-3m1", "share_of_atoms": 0.3, "formation_energy_eV_per_atom": -1.554, "structure_is_from": "the Materials Project"}], "energy_above_that_mixture_meV_per_atom": -83}, "structure": {"cell": {"a": 3.573, "b": 4.117, "c": 11.883}, "sites": [["Hf", "4i", 0, 0, 0.1776], ["N", "4j", 0.5, 0, 0.2749], ["Se", "2b", 0, 0.5, 0.5]], "relaxed_in": "r²SCAN", "before_relaxation": {"source": "a calculated one from the Alexandria database", "space_group": "Immm", "cell": {"a": 3.584, "b": 4.136, "c": 11.924}, "sites": [["Hf", "4i", 0, 0, 0.1781], ["N", "4j", 0.5, 0, 0.2749], ["Se", "2b", 0, 0.5, 0.5]]}}, "notes_on_the_results": {"notes": ["Through its 4 N and 2 Se, Hf shares edges with 7 Hf, and corners with 4 Hf (Hf–N/Se–Hf 149 to 180°).", "The crystal lies 34 meV per atom above another structure of this formula, one built by analogy with a form of Zr₂N₂Se, in space group P6_3/mmc. That structure has a formation energy of −1.895 eV per atom and 14.9 Å³ per atom, and is listed with 10 atoms in its primitive cell. On its own mesh of k-points, that structure's gap is 1.1 eV in r²SCAN.", "No moments survive from a start with parallel spins.", "The band gap is direct, at Γ."]}, "run_times": {"relaxation_and_ground_state": ["The learned potential PET-MAD, first guess at the structure, which DFT may not use (5 atoms): 10 s on 4 vCPUs (AMD EPYC).", "r²SCAN single point, 3 runs (5 atoms): from 4 s (72 k-points) to 12 s (480 k-points) on 4 vCPUs, summing to 24 s.", "r²SCAN relaxation (5 atoms, 144 k-points, 6 steps): 10 s on 4 vCPUs (AMD EPYC).", "r²SCAN single point with band energies, 2 runs (5 atoms, 144 k-points): 9 s (bands at 16 k-points) and 13 s (bands at 110 k-points) on 4 vCPUs (AMD EPYC).", "r²SCAN+SOC single point with band energies (5 atoms, 72 k-points, bands at 9 k-points): 10 s on 4 vCPUs (AMD EPYC).", "Together these used 5.1 vCPU-minutes."]}}